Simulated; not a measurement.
{"formula": "Rb2Cd(SeO3)2", "space_group": "R-3m", "property": "dielectric response", "method": {"name": "r²SCAN perturbation theory, at 0 K", "program": "dft", "known_error": "In our tests against measurements, in r²SCAN, electronic permittivities of main-group and closed-shell compounds were typically 4% too high (65 crystals), and static ones under 20 were 4% off (85, mostly measured at room temperature)."}, "notes": ["The indices and the reflectance, at normal incidence, hold well below the gap and above the vibrations, and the polarisability is by Clausius and Mossotti's relation. A single permittivity is a mean over directions, and the single index and the reflectance follow from the mean electronic permittivity. The principal indices are listed lowest first, and the birefringence is their spread.", "Tensors have x along a and y in the plane of a and b, and a Born tensor is that of the atom at its site's listed position, with a row for each direction of the field.", "The listed frequencies are harmonic, at Γ and transverse, with each degenerate set given once. Stability away from Γ wasn't calculated.", "The remaining notes are on the crystal's structure and ground state.", "The gap in r²SCAN is typically 20 to 30% too narrow, by our tests."], "structure": {"cell": {"a": 5.756, "c": 19.718}, "sites": [["Rb", "6c", 0, 0, 0.1968], ["Cd", "3a", 0, 0, 0], ["Se", "6c", 0, 0, 0.3732], ["O", "18h", 0.1546, 0.8454, 0.5903]], "relaxed_in": "r²SCAN", "starting_structure": "a measured one from the Crystallography Open Database"}, "values": {"static_permittivity": 7.71, "electronic_permittivity": 3.04, "ionic_permittivity": 4.66, "refractive_index": 1.74, "principal_refractive_indices": [1.631, 1.798, 1.798], "birefringence": 0.166, "reflectance_below_the_gap": 0.074, "electronic_polarisability_Å3_per_formula_unit": 18.2, "static_permittivity_tensor": [[9.04, 0, 0], [0, 9.04, 0], [0, 0, 5.03]], "electronic_permittivity_tensor": [[3.23, 0, 0], [0, 3.23, 0], [0, 0, 2.66]], "born_charges_e": [{"site": "Rb", "mean": 1.31, "tensor": [[1.25, 0, 0], [0, 1.25, 0], [0, 0, 1.42]]}, {"site": "Cd", "mean": 2.54, "tensor": [[2.88, 0, 0], [0, 2.88, 0], [0, 0, 1.86]]}, {"site": "Se", "mean": 2.33, "tensor": [[3.0, 0, 0], [0, 3.0, 0], [0, 0, 0.98]]}, {"site": "O", "mean": -1.63, "tensor": [[-2.29, 0.69, 0.51], [0.69, -1.5, -0.3], [0.05, -0.03, -1.11]]}], "infrared_active_frequencies_cm-1": [72, 119, 131, 149, 218, 365, 459, 722, 806], "permittivity_that_each_adds": [1.06, 0.44, 1.12, 0.21, 1.17, 0.02, 0.13, 0.51, 0.02], "other_optical_frequencies_cm-1": [80, 89, 91, 97, 104, 145, 182, 345, 487, 710, 812], "highest_polar_longitudinal_frequency_cm-1": 814}, "ground_state": {"method": "r²SCAN", "program": "dft", "energy_above_hull_meV_per_atom": 0, "magnetic_order": "none"}, "notes_on_the_results": {"notes": ["Of the 4.66 that the ions add to the mean permittivity, 1.17 comes from the vibration at 218 cm⁻¹ (kinetic energy 87% O), 1.12 from that at 131 cm⁻¹ (50% Cd, 30% Se and 19% O) and 1.06 from that at 72 cm⁻¹ (66% Rb and 19% Cd). The polar vibrations' mean frequency, weighted by what each adds and taken over inverse squares, is 117 cm⁻¹.", "The lowest optical vibration's kinetic energy is 66% Rb and 19% Cd, and the highest one's 90% O and 10% Se.", "The structure's symmetry forbids piezoelectricity."]}, "run_times": {"this_property": ["r²SCAN DFPT Γ-point phonons, permittivity and Born charges with their ground state (11 atoms, 4×4×4 k-mesh, further k-points of its own for the field's response): 36 s on 16 vCPUs (Intel Xeon)."]}}